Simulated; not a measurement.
{"material": "amorphous Zr₀.₉Ti₀.₁O₂ on Ge₇Sn", "family": "amorphous insulators on silicon, germanium and other cubic channels", "design": {"channel": "Ge7Sn", "host": "Zr", "guest": "Ti", "share": 0.1, "nitrogen": 0}, "what": "one periodic stack of amorphous Zr₀.₉Ti₀.₁O₂ and Ge₇Sn(001), with two interfaces", "formula": "Sn12Ti4Zr38Ge76O100", "method": "A stack is periodic, with two abrupt interfaces on Ge₇Sn(001), and has no native oxide, interlayer, hydrogen or fixed charge. The insulator has just enough extra anions to take the electrons of the faces' cut bonds. The channel is an unstrained, ordered cell of eight atoms, and not a random alloy. The insulator was melted and quenched between the faces by the learned potential PET-MAD, with every mass set to 25 u, under restraints that keep the channel whole, its back bonds free of anions, the anions apart and the film unpolarised. Then r²SCAN relaxed it for up to about eight steps at one k-point, with the channel's inner planes held, and lined up the two sides by the potentials at their atoms. The insulator's edges are medians over 6 cells of the glass alone, which PET-MAD quenched and r²SCAN relaxed. They are from PBE0 with 1/ε∞ of exact exchange, in one snapshot of PET-MAD's zero-point and 300 K vibrations. The channel's edges are HSE06's at r²SCAN's lattice, with the valence edge raised as spin–orbit coupling raises r²SCAN's. The code is our DFT code, but for the channel's lattice and spin–orbit shift and the glass's ε∞, which are VASP's.", "check_against_measurements": {"summary": "This method failed its check, against internal photoemission from one group on 12 channels and photoemission from seven groups on silicon. Between channels, a change in the insulator's conduction edge over the channel's valence edge was 0.68 eV off (root mean square), where 0.5 was allowed and predicting no change gives 0.70. A change of insulator was 0.69 eV off for electrons, against 0.64, and 0.87 for holes, against 0.92. Without silica, both were about twice as far off as predicting no change. Against internal photoemission, the conduction edges of insulators other than silica lay 0.5 eV too low on silicon, on average, and 0.5 eV too high on germanium. Barriers for holes were 0.7 eV too high on average, and Al₂O₃'s and HfO₂'s on silicon 0.9 to 2.3 eV too high. Nine of the alloy channels weren't compared, SiGe among them. The channel's gap, which the barrier for electrons subtracts, is unchecked, as are the density, the permittivity and the bonds.", "properties": {}}, "caveats": ["The potential feels no long-range field, and it sets where the ions near the interface end up, and so the interface's dipole. Melting eight pairs again in r²SCAN moved their mean barriers by up to 0.7 eV, and the standard errors leave that out.", "A stack has a gap if r²SCAN gives it over 0.3 eV at its one k-point. The others are averaged in, and the mean is unsound if they are the majority.", "By our own rule, a cell is partly crystallised if its cations' strongest Bragg peak is over half a perfect crystal's. Glassy ones have 0.15 to 0.4 of it, and some lie between.", "The hybrid's gaps of these glasses can miss those of real films by about 2 eV either way. Silica's is 9.9 eV against a measured 8.9 (Afanas'ev and Stesmans, 2000)."], "caution": "Some of these results are doubtful; see the notes after them.", "this_stack": {"electron_barrier_ev": 2.856, "hole_barrier_ev": 2.651, "r2scan_gap_at_one_k_point_ev": 0.54}, "mean_of_all_stacks": {"electron_barrier_ev": 2.5, "hole_barrier_ev": 3.007, "percent_with_a_gap": 90.0}, "partly_crystallised": false, "strongest_bragg_peak_of_the_cations": 0.258, "mean_atom_of_the_channel_faces": {"bonds_to_insulator_anions": 2.0, "bonds_to_insulator_cations": 0.0, "bonds_along_the_face": 0.0, "share_with_under_four_bonds": 0.125}, "largest_force_left_ev_angstrom": 0.1, "quench_ps": 14.1, "structure_from_learned_potential": {"lattice_angstrom": [[11.592, 0.0, 0.0], [0.0, 11.592, 0.0], [0.0, 0.0, 30.81]], "sites_fractional": [["Ge", 0.05, 0.0134, 0.4746], ["Ge", 0.229, 0.2427, 0.471], ["Ge", 0.9925, 0.4704, 0.472], ["Ge", 0.2726, 0.7685, 0.4668], ["Ge", 0.4845, 0.9639, 0.4721], ["Ge", 0.7592, 0.2855, 0.4792], ["Ge", 0.5319, 0.5066, 0.4944], ["Ge", 0.723, 0.7342, 0.473], ["Ge", 0.1211, 0.369, 0.4209], ["Sn", 0.3855, 0.1292, 0.4269], ["Ge", 0.1421, 0.8842, 0.4197], ["Sn", 0.391, 0.6002, 0.4306], ["Ge", 0.6236, 0.3935, 0.4276], ["Sn", 0.8692, 0.116, 0.4353], ["Ge", 0.6179, 0.8636, 0.4223], ["Sn", 0.8842, 0.6309, 0.4276], ["Ge", 0.9932, 0.2426, 0.3783], ["Ge", 0.2574, 0.0072, 0.3742], ["Ge", 0.0097, 0.7602, 0.3773], ["Ge", 0.2466, 0.4962, 0.3777], ["Ge", 0.5122, 0.2615, 0.3785], ["Ge", 0.7456, 0.9943, 0.3795], ["Ge", 0.4958, 0.743, 0.3763], ["Ge", 0.7524, 0.5024, 0.3776], ["Ge", 0.125, 0.125, 0.3308], ["Ge", 0.375, 0.375, 0.3308], ["Ge", 0.125, 0.625, 0.3308], ["Ge", 0.375, 0.875, 0.3308], ["Ge", 0.625, 0.125, 0.3308], ["Ge", 0.875, 0.375, 0.3308], ["Ge", 0.625, 0.625, 0.3308], ["Ge", 0.875, 0.875, 0.3308], ["Ge", 0.0041, 0.9959, 0.2853], ["Ge", 0.2459, 0.2541, 0.2853], ["Ge", 0.0041, 0.4959, 0.2853], ["Ge", 0.2459, 0.7541, 0.2853], ["Ge", 0.5041, 0.9959, 0.2853], ["Ge", 0.7459, 0.2541, 0.2853], ["Ge", 0.5041, 0.4959, 0.2853], ["Ge", 0.7459, 0.7541, 0.2853], ["Ge", 0.125, 0.375, 0.2367], ["Sn", 0.375, 0.125, 0.2367], ["Ge", 0.125, 0.875, 0.2367], ["Sn", 0.375, 0.625, 0.2367], ["Ge", 0.625, 0.375, 0.2367], ["Sn", 0.875, 0.125, 0.2367], ["Ge", 0.625, 0.875, 0.2367], ["Sn", 0.875, 0.625, 0.2367], ["Ge", 0.0041, 0.2541, 0.1881], ["Ge", 0.2459, 0.9959, 0.1881], ["Ge", 0.0041, 0.7541, 0.1881], ["Ge", 0.2459, 0.4959, 0.1881], ["Ge", 0.5041, 0.2541, 0.1881], ["Ge", 0.7459, 0.9959, 0.1881], ["Ge", 0.5041, 0.7541, 0.1881], ["Ge", 0.7459, 0.4959, 0.1881], ["Ge", 0.125, 0.125, 0.1427], ["Ge", 0.375, 0.375, 0.1427], ["Ge", 0.125, 0.625, 0.1427], ["Ge", 0.375, 0.875, 0.1427], ["Ge", 0.625, 0.125, 0.1427], ["Ge", 0.875, 0.375, 0.1427], ["Ge", 0.625, 0.625, 0.1427], ["Ge", 0.875, 0.875, 0.1427], ["Ge", 0.0024, 0.9996, 0.095], ["Ge", 0.2472, 0.254, 0.094], ["Ge", 0.0011, 0.497, 0.0976], ["Ge", 0.2458, 0.7485, 0.0952], ["Ge", 0.5014, 0.0011, 0.0961], ["Ge", 0.7531, 0.246, 0.0974], ["Ge", 0.5116, 0.4911, 0.0963], ["Ge", 0.7472, 0.7514, 0.097], ["Ge", 0.1234, 0.3849, 0.0486], ["Sn", 0.3793, 0.128, 0.0428], ["Ge", 0.1254, 0.874, 0.0489], ["Sn", 0.3869, 0.6222, 0.0453], ["Ge", 0.6461, 0.3774, 0.0507], ["Sn", 0.8664, 0.117, 0.0421], ["Ge", 0.6266, 0.8749, 0.0513], ["Sn", 0.8695, 0.6201, 0.0461], ["Ge", 0.98, 0.2839, 0.0031], ["Ge", 0.2632, 0.9712, 0.9987], ["Ge", 0.9928, 0.7677, 0.9995], ["Ge", 0.1567, 0.5492, 0.9933], ["Ge", 0.5416, 0.2486, 0.0022], ["Ge", 0.7534, 0.9585, 0.9944], ["Ge", 0.492, 0.7849, 1.0], ["Ge", 0.7544, 0.4893, 0.9903], ["O", 0.4695, 0.2055, 0.8209], ["Zr", 0.3989, 0.5489, 0.8504], ["O", 0.3059, 0.6658, 0.6643], ["O", 0.3746, 0.8684, 0.4912], ["Zr", 0.4477, 0.4885, 0.9443], ["O", 0.5185, 0.5461, 0.6767], ["Zr", 0.2198, 0.5528, 0.7728], ["Zr", 0.1555, 0.2953, 0.8155], ["Zr", 0.0334, 0.494, 0.5855], ["O", 0.1299, 0.3472, 0.5981], ["O", 0.1392, 0.6342, 0.6011], ["O", 0.6506, 0.1171, 0.604], ["O", 0.8822, 0.5949, 0.5835], ["O", 0.3144, 0.9091, 0.6646], ["Zr", 0.6728, 0.6661, 0.9129], ["O", 0.4124, 0.0714, 0.9115], ["Zr", 0.4367, 0.6637, 0.7154], ["O", 0.8716, 0.8629, 0.975], ["O", 0.2189, 0.949, 0.8229], ["Ti", 0.5321, 0.0529, 0.5748], ["O", 0.0656, 0.0236, 0.8753], ["O", 0.5616, 0.3104, 0.7316], ["O", 0.8914, 0.3897, 0.9749], ["O", 0.7223, 0.4361, 0.7754], ["Zr", 0.8117, 0.7679, 0.5807], ["O", 0.2676, 0.1673, 0.8557], ["Zr", 0.5156, 0.9171, 0.8968], ["Zr", 0.9298, 0.4456, 0.903], ["Zr", 0.3336, 0.8178, 0.7989], ["O", 0.3256, 0.525, 0.9934], ["O", 0.3839, 0.8827, 0.981], ["Zr", 0.766, 0.5836, 0.7479], ["Zr", 0.9737, 0.1405, 0.7356], ["O", 0.2407, 0.6509, 0.8323], ["Zr", 0.3363, 0.0881, 0.7913], ["Zr", 0.7547, 0.2669, 0.5969], ["O", 0.4625, 0.3162, 0.9597], ["O", 0.3936, 0.1329, 0.5772], ["O", 0.5529, 0.5575, 0.891], ["O", 0.182, 0.7225, 0.5085], ["O", 0.2905, 0.245, 0.7674], ["O", 0.9047, 0.3691, 0.6096], ["O", 0.8466, 0.2664, 0.8978], ["Zr", 0.0019, 0.4277, 0.7168], ["O", 0.7733, 0.8046, 0.5194], ["O", 0.8181, 0.4483, 0.701], ["Zr", 0.9243, 0.7019, 0.8303], ["O", 0.1882, 0.9959, 0.95], ["O", 0.0558, 0.4993, 0.5219], ["O", 0.0907, 0.4238, 0.7774], ["O", 0.0006, 0.966, 0.7564], ["O", 0.2815, 0.71, 0.7507], ["Zr", 0.7369, 0.2879, 0.731], ["Ti", 0.0489, 0.9335, 0.8127], ["O", 0.8104, 0.4756, 0.8589], ["O", 0.6859, 0.9301, 0.7866], ["O", 0.4617, 0.9537, 0.8258], ["O", 0.3987, 0.1036, 0.6653], ["O", 0.1027, 0.5183, 0.9385], ["Ti", 0.1431, 0.637, 0.6632], ["O", 0.8837, 0.3723, 0.4888], ["O", 0.9335, 0.6227, 0.7615], ["O", 0.2794, 0.3083, 0.5185], ["Zr", 0.1555, 0.6564, 0.8955], ["O", 0.8723, 0.0484, 0.9168], ["O", 0.911, 0.3001, 0.752], ["O", 0.4587, 0.6908, 0.8173], ["O", 0.6667, 0.9778, 0.9471], ["O", 0.8013, 0.5509, 0.9383], ["O", 0.8823, 0.1456, 0.6012], ["Zr", 0.6886, 0.799, 0.6739], ["O", 0.469, 0.9336, 0.6029], ["O", 0.6254, 0.0507, 0.8703], ["O", 0.6274, 0.9725, 0.687], ["O", 0.5602, 0.7692, 0.9479], ["O", 0.5034, 0.7876, 0.6707], ["O", 0.969, 0.8099, 0.591], ["Zr", 0.9573, 0.7962, 0.7266], ["O", 0.6978, 0.6719, 0.6227], ["O", 0.3083, 0.9602, 0.7506], ["O", 0.8296, 0.8894, 0.7022], ["O", 0.6644, 0.1952, 0.9743], ["Zr", 0.4381, 0.2331, 0.885], ["O", 0.0518, 0.2212, 0.9577], ["O", 0.7992, 0.115, 0.7312], ["Zr", 0.6839, 0.3727, 0.8363], ["O", 0.7113, 0.2687, 0.5326], ["O", 0.3785, 0.508, 0.7474], ["O", 0.0544, 0.2806, 0.6896], ["Zr", 0.517, 0.5096, 0.6162], ["O", 0.0782, 0.7997, 0.8702], ["Zr", 0.61, 0.7842, 0.7989], ["Zr", 0.6109, 0.0746, 0.8024], ["Zr", 0.0252, 0.2109, 0.6289], ["Zr", 0.9968, 0.172, 0.9008], ["O", 0.5597, 0.0143, 0.5178], ["Zr", 0.2523, 1.0, 0.8889], ["Zr", 0.7161, 0.1419, 0.9154], ["O", 0.1298, 0.1382, 0.4913], ["O", 0.7082, 0.2238, 0.8021], ["Zr", 0.4378, 0.349, 0.7701], ["O", 0.4571, 0.6506, 0.5876], ["O", 0.4722, 0.823, 0.7531], ["O", 0.0745, 0.7651, 0.683], ["O", 0.9654, 0.0822, 0.673], ["O", 0.8391, 0.7415, 0.892], ["O", 0.0519, 0.323, 0.8698], ["O", 0.5234, 0.4348, 0.8195], ["Zr", 0.2873, 0.2779, 0.5816], ["O", 0.0471, 0.7817, 0.7891], ["O", 0.152, 0.5348, 0.7112], ["Zr", 0.3804, 0.7792, 0.6187], ["O", 0.3986, 0.3882, 0.6042], ["O", 0.6113, 0.2757, 0.8878], ["O", 0.0532, 0.9338, 0.5218], ["O", 0.6263, 0.6868, 0.7369], ["O", 0.8207, 0.6731, 0.6904], ["O", 0.3837, 0.3955, 0.8926], ["O", 0.7577, 0.6838, 0.8064], ["O", 0.3495, 0.8569, 0.8874], ["Zr", 0.7799, 0.0526, 0.6638], ["Zr", 0.8108, 0.5355, 0.6397], ["O", 0.6041, 0.5436, 0.973], ["O", 0.0533, 0.7628, 0.9462], ["O", 0.491, 0.0826, 0.754], ["O", 0.6168, 0.7936, 0.8682], ["O", 0.2521, 0.875, 0.5882], ["O", 0.0008, 0.5301, 0.6563], ["O", 0.7546, 0.893, 0.6223], ["O", 0.9074, 0.8929, 0.8378], ["O", 0.288, 0.4315, 0.8173], ["Ti", 0.3157, 0.0324, 0.626], ["Zr", 0.4521, 0.9639, 0.7041], ["O", 0.7455, 0.2324, 0.666], ["Zr", 0.1171, 0.808, 0.5598], ["O", 0.3269, 0.6026, 0.9096], ["O", 0.1871, 0.1358, 0.6152], ["O", 0.6786, 0.4323, 0.6126], ["Zr", 0.9435, 0.8793, 0.9059], ["O", 0.0168, 0.5768, 0.865], ["O", 0.0806, 0.1536, 0.7923], ["O", 0.6343, 0.6244, 0.4956]]}, "structure_after_r2scan": {"lattice_angstrom": [[11.592, 0.0, 0.0], [0.0, 11.592, 0.0], [0.0, 0.0, 30.81]], "sites_fractional": [["Ge", 0.0483, 0.0102, 0.475], ["Ge", 0.225, 0.2416, 0.4709], ["Ge", 0.9899, 0.472, 0.4714], ["Ge", 0.2698, 0.77, 0.4684], ["Ge", 0.482, 0.9649, 0.4721], ["Ge", 0.7533, 0.2878, 0.4793], ["Ge", 0.5303, 0.5117, 0.4959], ["Ge", 0.7213, 0.7376, 0.4732], ["Ge", 0.1209, 0.3709, 0.4213], ["Sn", 0.3832, 0.1301, 0.4277], ["Ge", 0.1384, 0.8811, 0.4188], ["Sn", 0.3896, 0.6017, 0.4295], ["Ge", 0.6161, 0.3946, 0.426], ["Sn", 0.8682, 0.1178, 0.4341], ["Ge", 0.6168, 0.8655, 0.4226], ["Sn", 0.88, 0.6315, 0.428], ["Ge", 0.9944, 0.2446, 0.3784], ["Ge", 0.256, 0.0061, 0.3749], ["Ge", 0.0069, 0.7573, 0.3767], ["Ge", 0.2466, 0.496, 0.3771], ["Ge", 0.5101, 0.2595, 0.3776], ["Ge", 0.7444, 0.9944, 0.3789], ["Ge", 0.4961, 0.7441, 0.3765], ["Ge", 0.7502, 0.5003, 0.3778], ["Ge", 0.125, 0.125, 0.3308], ["Ge", 0.375, 0.375, 0.3308], ["Ge", 0.125, 0.625, 0.3308], ["Ge", 0.375, 0.875, 0.3308], ["Ge", 0.625, 0.125, 0.3308], ["Ge", 0.875, 0.375, 0.3308], ["Ge", 0.625, 0.625, 0.3308], ["Ge", 0.875, 0.875, 0.3308], ["Ge", 0.0041, 0.9959, 0.2853], ["Ge", 0.2459, 0.2541, 0.2853], ["Ge", 0.0041, 0.4959, 0.2853], ["Ge", 0.2459, 0.7541, 0.2853], ["Ge", 0.5041, 0.9959, 0.2853], ["Ge", 0.7459, 0.2541, 0.2853], ["Ge", 0.5041, 0.4959, 0.2853], ["Ge", 0.7459, 0.7541, 0.2853], ["Ge", 0.125, 0.375, 0.2367], ["Sn", 0.375, 0.125, 0.2367], ["Ge", 0.125, 0.875, 0.2367], ["Sn", 0.375, 0.625, 0.2367], ["Ge", 0.625, 0.375, 0.2367], ["Sn", 0.875, 0.125, 0.2367], ["Ge", 0.625, 0.875, 0.2367], ["Sn", 0.875, 0.625, 0.2367], ["Ge", 0.0041, 0.2541, 0.1881], ["Ge", 0.2459, 0.9959, 0.1881], ["Ge", 0.0041, 0.7541, 0.1881], ["Ge", 0.2459, 0.4959, 0.1881], ["Ge", 0.5041, 0.2541, 0.1881], ["Ge", 0.7459, 0.9959, 0.1881], ["Ge", 0.5041, 0.7541, 0.1881], ["Ge", 0.7459, 0.4959, 0.1881], ["Ge", 0.125, 0.125, 0.1427], ["Ge", 0.375, 0.375, 0.1427], ["Ge", 0.125, 0.625, 0.1427], ["Ge", 0.375, 0.875, 0.1427], ["Ge", 0.625, 0.125, 0.1427], ["Ge", 0.875, 0.375, 0.1427], ["Ge", 0.625, 0.625, 0.1427], ["Ge", 0.875, 0.875, 0.1427], ["Ge", 0.0021, 0.0015, 0.095], ["Ge", 0.2449, 0.2569, 0.0943], ["Ge", 0.9994, 0.4983, 0.0975], ["Ge", 0.2444, 0.7497, 0.0961], ["Ge", 0.5016, 0.0016, 0.097], ["Ge", 0.7492, 0.2485, 0.0974], ["Ge", 0.5091, 0.4942, 0.0967], ["Ge", 0.7477, 0.7514, 0.0979], ["Ge", 0.1207, 0.3865, 0.0484], ["Sn", 0.3823, 0.1332, 0.0441], ["Ge", 0.1289, 0.8778, 0.0498], ["Sn", 0.3851, 0.6264, 0.0461], ["Ge", 0.6438, 0.3833, 0.0513], ["Sn", 0.865, 0.1212, 0.0419], ["Ge", 0.6282, 0.8755, 0.0529], ["Sn", 0.8726, 0.6267, 0.0457], ["Ge", 0.9753, 0.2875, 0.0031], ["Ge", 0.2708, 0.9744, 0.0018], ["Ge", 0.9948, 0.7761, 0.0007], ["Ge", 0.1557, 0.5553, 0.9959], ["Ge", 0.54, 0.2559, 0.0035], ["Ge", 0.7519, 0.9623, 0.9963], ["Ge", 0.4953, 0.7858, 0.0019], ["Ge", 0.7533, 0.4974, 0.9925], ["O", 0.4622, 0.2096, 0.8228], ["Zr", 0.3891, 0.5533, 0.8517], ["O", 0.298, 0.6691, 0.665], ["O", 0.3718, 0.8699, 0.4911], ["Zr", 0.443, 0.492, 0.9453], ["O", 0.5075, 0.5464, 0.6779], ["Zr", 0.2105, 0.553, 0.7741], ["Zr", 0.1481, 0.2951, 0.8173], ["Zr", 0.0243, 0.4963, 0.5864], ["O", 0.1219, 0.3502, 0.5988], ["O", 0.1294, 0.6368, 0.6016], ["O", 0.6393, 0.1244, 0.6038], ["O", 0.8748, 0.6, 0.5846], ["O", 0.309, 0.9129, 0.6661], ["Zr", 0.6709, 0.6659, 0.9128], ["O", 0.4114, 0.0764, 0.9141], ["Zr", 0.4309, 0.6644, 0.7173], ["O", 0.8725, 0.8703, 0.9765], ["O", 0.2124, 0.9504, 0.8258], ["Ti", 0.5231, 0.0559, 0.5751], ["O", 0.0657, 0.0208, 0.8819], ["O", 0.5545, 0.3157, 0.7347], ["O", 0.8811, 0.3911, 0.9759], ["O", 0.7174, 0.4411, 0.7777], ["Zr", 0.8062, 0.7732, 0.5818], ["O", 0.2607, 0.1708, 0.8585], ["Zr", 0.514, 0.92, 0.9006], ["Zr", 0.9166, 0.4472, 0.9044], ["Zr", 0.3231, 0.8194, 0.7989], ["O", 0.3242, 0.5265, 0.9951], ["O", 0.3939, 0.8908, 0.9835], ["Zr", 0.7619, 0.5882, 0.7503], ["Zr", 0.964, 0.1455, 0.7367], ["O", 0.2305, 0.6506, 0.8334], ["Zr", 0.3311, 0.0863, 0.7947], ["Zr", 0.7456, 0.2719, 0.5987], ["O", 0.4578, 0.3194, 0.961], ["O", 0.3836, 0.1337, 0.5774], ["O", 0.5427, 0.5642, 0.8921], ["O", 0.1825, 0.7208, 0.5102], ["O", 0.2799, 0.2417, 0.7699], ["O", 0.8963, 0.374, 0.6107], ["O", 0.8413, 0.2715, 0.8986], ["Zr", 0.9927, 0.4337, 0.7186], ["O", 0.7716, 0.8069, 0.5198], ["O", 0.8087, 0.454, 0.7023], ["Zr", 0.9259, 0.7085, 0.8308], ["O", 0.1939, 0.0025, 0.9542], ["O", 0.0452, 0.4996, 0.5228], ["O", 0.0865, 0.4206, 0.7776], ["O", 0.9935, 0.9719, 0.7543], ["O", 0.2741, 0.71, 0.7515], ["Zr", 0.7284, 0.2932, 0.7323], ["Ti", 0.0417, 0.9493, 0.8119], ["O", 0.7892, 0.4827, 0.8639], ["O", 0.6741, 0.9328, 0.7876], ["O", 0.4505, 0.962, 0.8282], ["O", 0.3934, 0.1076, 0.6665], ["O", 0.0954, 0.5225, 0.942], ["Ti", 0.1366, 0.6395, 0.6643], ["O", 0.8813, 0.3695, 0.4832], ["O", 0.934, 0.6187, 0.7627], ["O", 0.2721, 0.3083, 0.5188], ["Zr", 0.1443, 0.6546, 0.8976], ["O", 0.8668, 0.0537, 0.9167], ["O", 0.9028, 0.3056, 0.7537], ["O", 0.4487, 0.6955, 0.8189], ["O", 0.6638, 0.9828, 0.9496], ["O", 0.8052, 0.5646, 0.9414], ["O", 0.8717, 0.1499, 0.6036], ["Zr", 0.6822, 0.8054, 0.6749], ["O", 0.4636, 0.9367, 0.6043], ["O", 0.6219, 0.0523, 0.872], ["O", 0.6192, 0.9765, 0.6876], ["O", 0.5647, 0.7711, 0.9499], ["O", 0.4971, 0.7895, 0.6725], ["O", 0.9629, 0.8162, 0.5924], ["Zr", 0.9501, 0.8021, 0.7266], ["O", 0.6939, 0.6778, 0.6249], ["O", 0.2999, 0.9614, 0.7525], ["O", 0.8234, 0.8979, 0.7014], ["O", 0.6617, 0.2004, 0.9759], ["Zr", 0.4303, 0.2374, 0.8872], ["O", 0.0448, 0.2261, 0.9571], ["O", 0.7916, 0.1205, 0.732], ["Zr", 0.6722, 0.3756, 0.8372], ["O", 0.7099, 0.2776, 0.5331], ["O", 0.3691, 0.5085, 0.7491], ["O", 0.045, 0.2859, 0.6907], ["Zr", 0.508, 0.5101, 0.6177], ["O", 0.0638, 0.7929, 0.8697], ["Zr", 0.6022, 0.7858, 0.8003], ["Zr", 0.6027, 0.0781, 0.8046], ["Zr", 0.0176, 0.2151, 0.6305], ["Zr", 0.993, 0.1749, 0.9004], ["O", 0.554, 0.0164, 0.5184], ["Zr", 0.2513, 0.0025, 0.8925], ["Zr", 0.7113, 0.1468, 0.917], ["O", 0.1293, 0.1335, 0.4906], ["O", 0.7007, 0.2262, 0.8033], ["Zr", 0.4266, 0.3492, 0.772], ["O", 0.4512, 0.6527, 0.5893], ["O", 0.4647, 0.826, 0.7546], ["O", 0.0685, 0.7673, 0.684], ["O", 0.9577, 0.0875, 0.6743], ["O", 0.8332, 0.7504, 0.8909], ["O", 0.0456, 0.3274, 0.8705], ["O", 0.5131, 0.4382, 0.8206], ["Zr", 0.2787, 0.2798, 0.582], ["O", 0.0387, 0.7925, 0.7882], ["O", 0.1448, 0.5372, 0.7119], ["Zr", 0.3758, 0.7825, 0.6204], ["O", 0.391, 0.3883, 0.6049], ["O", 0.6039, 0.2781, 0.8892], ["O", 0.0495, 0.9286, 0.5215], ["O", 0.6159, 0.6838, 0.7395], ["O", 0.815, 0.6813, 0.6937], ["O", 0.3779, 0.4004, 0.8943], ["O", 0.7582, 0.6959, 0.8057], ["O", 0.3486, 0.8613, 0.8927], ["Zr", 0.7737, 0.0572, 0.6646], ["Zr", 0.8041, 0.5405, 0.6412], ["O", 0.6053, 0.5419, 0.9723], ["O", 0.0521, 0.7699, 0.947], ["O", 0.4828, 0.0858, 0.7557], ["O", 0.609, 0.7963, 0.8693], ["O", 0.2455, 0.8744, 0.5894], ["O", 0.9918, 0.5342, 0.6573], ["O", 0.7452, 0.8983, 0.6226], ["O", 0.9063, 0.9096, 0.838], ["O", 0.2788, 0.4313, 0.8191], ["Ti", 0.3095, 0.0365, 0.6278], ["Zr", 0.4455, 0.9676, 0.7062], ["O", 0.7357, 0.2376, 0.6673], ["Zr", 0.112, 0.8049, 0.5615], ["O", 0.3171, 0.6048, 0.9109], ["O", 0.1809, 0.1406, 0.6172], ["O", 0.6715, 0.4377, 0.6144], ["Zr", 0.9387, 0.8844, 0.9068], ["O", 0.0049, 0.5758, 0.8664], ["O", 0.063, 0.147, 0.7987], ["O", 0.6329, 0.6263, 0.4947]]}, "definitions": "The barrier for holes is the channel's valence edge less the insulator's, and that for electrons is the insulator's conduction edge less the channel's. By our own rule, the glass's valence edge passes over one filled level for every 20 anions, which in oxides usually puts it 0.2 to 0.7 eV under the highest, and with nitrogen can put it further. Its conduction edge passes over up to as many empty levels that are spread over fewer than ten atoms.", "notes_on_the_results": {"caveats": ["The channel has next to no gap in this calculation, and any that the real one has would lower the barrier for electrons."]}, "run_times": ["r²SCAN and HSE06 on the channel's crystal in our DFT code (8 atoms): 55 s on 16 vCPUs (Intel Xeon).", "melt, quench and vibrations of the glass with PET-MAD, 6 runs (99 atoms): 1,673 to 2,534 s each on 4 vCPUs (AMD EPYC, Intel Xeon).", "r²SCAN relaxation of the glass in our DFT code, 6 runs (99 atoms): 88 to 442 s each on 16 vCPUs (AMD EPYC, Intel Xeon).", "levels of the glass in our DFT code, once with HSE06 and twice with dielectric-dependent PBE0, 6 runs (99 atoms): 208 to 513 s each on 16 vCPUs (AMD EPYC, Intel Xeon).", "melt and quench of the insulator on the channel with PET-MAD, 10 runs (230 atoms): 555 to 1,229 s each on 16 vCPUs (AMD EPYC, Intel Xeon).", "r²SCAN relaxation of the stack in our DFT code, 10 runs (230 atoms): 255 to 760 s each on 16 vCPUs (AMD EPYC, Intel Xeon)."]}